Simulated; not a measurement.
{"formula": "BaCaZr2O6", "space_group": "Imm2", "property": "large polarons", "method": {"name": "r²SCAN, by Fröhlich's model and Feynman's solution of it, from the band masses, the Born charges and the vibrations at Γ", "program": "dft", "known_error": "In our tests on six simple semiconductors and halides, the electrons' coupling lay within 20% of the value that follows from measurements in five (listed by Devreese, arXiv:cond-mat/0004497) and was half of it in CuCl (whose measured phonon we took from memory), and holes, edges of d or f bands and compounds of Pb, Bi or Po weren't tested."}, "notes": ["The remaining notes are on the crystal's structure and ground state.", "The gap in r²SCAN is typically 20 to 30% too narrow, by our tests."], "caution": "Some of these results are doubtful; see the notes after them.", "values": {"electron_frohlich_coupling": null, "electron_polaron_binding_meV": null, "electron_polaron_mass_m_e": null, "hole_frohlich_coupling": null, "hole_polaron_binding_meV": null, "hole_polaron_mass_m_e": null, "mean_longitudinal_polar_phonon_meV": null}, "structure": {"cell": {"a": 5.873, "b": 8.176, "c": 5.823}, "sites": [["Ba", "2a", 0, 0, 0], ["Ca", "2b", 0, 0.5, 0.0279], ["Zr", "4d", 0, 0.2506, 0.5037], ["O", "2a", 0, 0, 0.4438], ["O", "2b", 0, 0.5, 0.6095], ["O", "8e", 0.2332, 0.2955, 0.2328]], "relaxed_in": "r²SCAN", "starting_structure": "a calculated one from the Materials Project"}, "ground_state": {"method": "r²SCAN", "program": "dft", "energy_above_hull_meV_per_atom": 44, "magnetic_order": "none"}, "notes_on_the_results": {"notes": ["A vibration at Γ is imaginary, at 69i cm⁻¹, so the crystal would distort. That vibration's kinetic energy is 62% O and 38% Ca. The model can't be solved with that vibration. ε∞, which doesn't depend on the vibrations, is 4.39.", "The remaining notes are on the crystal's structure and ground state.", "Learned potentials relaxed some other structures of this formula and put them higher, and DFT didn't calculate them, so one may still be lower."]}, "run_times": {"this_property": ["r²SCAN DFPT Γ-point phonons, permittivity and Born charges with their ground state (10 atoms, 4×4×4 k-mesh, further k-points of its own for the field's response): 1.7 min on 4 vCPUs (Intel Xeon Platinum 8175M).", "r²SCAN single point with band energies, 5 runs (10 atoms, 4×4×4 k-mesh): from 10 s (bands at 15 k-points) to 18 s (bands at 56 k-points) on 4 vCPUs (Intel Xeon), summing to 71 s.", "Together these used 12 vCPU-minutes."]}}